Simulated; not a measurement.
{"formula": "Li4Ca2MgSi2N6", "space_group": "C2/m", "property": "point defect", "of": {"defect": "Eu on Ca's site"}, "method": {"name": "HSE06 supercell at one k-point, with the atoms held where r²SCAN left them after a search in PBEsol, and corrected for its size", "program": "VASP 6.6.1, with our DFT code for the band gap and the permittivities, and pydefect 0.10.1 for the correction", "known_error": "Levels of a 4f shell weren't checked against measurement, but in r²SCAN Eu's lay 1.1 and 2.9 eV nearer the valence band, in two crystals, than an empirical model of spectra puts them."}, "notes": ["Charges from +3 to −3 were calculated, in a supercell of 90 atoms whose images lie 9.8 Å apart. There, at one mean-value k-point, away from Γ, VASP relaxed 24 defect structures with PBEsol, and then, with r²SCAN, the best at each charge that the defect held. A relaxation stops, often at its first step in the second functional, once it is predicted to gain under 4 meV more in the first or 8 meV in the second, and that gain is counted. One that runs out of steps may have up to 50 meV left. The size correction (after Kumagai and Oba) uses a static permittivity of 10 to 31 by axis.", "VASP then ran HSE06 on four of the defect's structures and on the perfect cell, with the atoms held. Those are the states that were stable in r²SCAN or might become so, with any other spin that lay lowest in PBEsol but that neither of the two could hold, and the hybrid hasn't tested any other charge. The valence-band top is the perfect cell's highest level, moved by r²SCAN's step from its k-point to the true top, and the gap of 4.6 eV is HSE06's by our DFT code.", "Where Eu has a partly filled d or f shell, its levels are less sure, since its structures and spins come from semilocal functionals, and a hybrid too can misplace such a shell. Spin–orbit coupling is left out, though it is strong in the f shell of Eu.", "Each charge's spin was set by Hund's rule. Only the nearest neighbours are listed, so longer bonds may be left out.", "The remaining notes are on the crystal's structure and ground state.", "The gap in r²SCAN is typically 20 to 30% too narrow, by our tests."], "caution": "Some of these results are doubtful; see the notes after them.", "values": {"host_band_gap_eV": 4.59, "stable_charges": [1, 0, -1], "transition_levels": [{"charges": "+1/0", "above_valence_band_eV": 2.11, "below_conduction_band_eV": 2.48}, {"charges": "0/-1", "above_valence_band_eV": 4.53, "below_conduction_band_eV": 0.06}]}, "structure": {"cell": {"a": 5.876, "b": 9.774, "c": 5.597, "beta": 94.88}, "sites": [["Li", "8j", 0.1611, 0.1711, 0.6244], ["Ca", "4g", 0, 0.3221, 0], ["Mg", "2a", 0, 0, 0], ["Si", "4i", 0.3213, 0, 0.3674], ["N", "4i", 0.378, 0, 0.6873], ["N", "8j", 0.1776, 0.1442, 0.2521]], "relaxed_in": "r²SCAN", "starting_structure": "a calculated one from the Materials Project"}, "ground_state": {"method": "r²SCAN", "program": "our DFT code", "energy_above_hull_meV_per_atom": 0, "magnetic_order": "none"}, "notes_on_the_results": {"notes": ["As the Fermi level rises through the gap, the defect's charge goes from +1 to 0, then −1. (+1/0) lies 2.11 eV above the valence-band top and 2.48 eV below the conduction-band bottom. (0/−1) lies 4.53 eV above the valence-band top and 0.06 eV below the conduction-band bottom.", "Counting from the valence-band top, the study from r²SCAN's energies, in the same gap, has (+1/0) at 2.05 eV; (0/−1) at 4.43 eV.", "At a charge of +1, with six unpaired electrons and 98% of the atoms' spin on one Eu, it has 6 N at 2.38 to 2.55 Å and 4 Li at 2.83 Å, where Ca had 6 N at 2.42 to 2.53 Å and 4 Li at 2.77 to 2.80 Å. At a charge of 0, with seven unpaired electrons and 98% of the atoms' spin on one Eu, it has 6 N at 2.43 to 2.57 Å and 4 Li at 2.79 to 2.83 Å, where Ca had 6 N at 2.42 to 2.53 Å and 4 Li at 2.77 to 2.80 Å. At a charge of −1, with eight unpaired electrons and 95% of the atoms' spin on one Eu, it has 6 N at 2.48 to 2.66 Å, 4 Li at 2.71 to 2.84 Å and 1 Si at 3.01 Å, where Ca had 6 N at 2.42 to 2.53 Å, 4 Li at 2.77 to 2.80 Å and 1 Si at 2.95 Å.", "In HSE06 some of the charge is in a band at a charge of +2, so that state is left out.", "The level (0/−1) lies so near the conduction-band bottom that the charge −1 may not be stable. HSE06 often makes so wide a gap too narrow, by a few tenths of an eV or, in the widest, by over 2 eV, so levels may lie further from one edge or both than is given, and one just inside the true gap may be missed."]}, "run_times": {"this_property": ["Our DFT code, r²SCAN single point (15 atoms, 60 k-points): 8 s on 4 vCPUs (AMD EPYC).", "Our DFT code, HSE06 single point with band energies (15 atoms, 36 k-points, bands at 5 k-points): 34 s on 16 vCPUs (AMD EPYC).", "Our DFT code, r²SCAN single point with band energies (15 atoms, 126 k-points, bands at 4 k-points): 12 s on 4 vCPUs (AMD EPYC).", "Our DFT code, r²SCAN DFPT Γ-point phonons, permittivity and Born charges with their ground state (15 atoms, 60 k-points, further k-points of its own for the field's response): 26 s on 16 vCPUs (AMD EPYC).", "Our DFT code, r²SCAN DFPT Γ-point phonons with their ground state (15 atoms, 240 k-points): 39 s on 16 vCPUs (AMD EPYC).", "pydefect, finite-size charge corrections, 28 runs: 2 to 3 s each on 4 vCPUs, summing to 62 s.", "Its runs, timed or not, include those on the perfect crystal, and the semilocal search for the defect's structures."]}}